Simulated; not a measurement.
{"formula": "Si3N4", "space_group": "Fd-3m", "property": "point defect", "of": {"defect": "Si on N's site"}, "method": {"name": "r²SCAN supercell at one k-point, searched from several starting structures in PBEsol, relaxed in VASP, given its energies by single points in our DFT code, corrected for its size, and set against HSE06's band edges", "program": "VASP 6.6.1 for the supercells' structures, with our DFT code for their energies, our DFT code for the band edges and the permittivity, and pydefect 0.10.1 for the correction", "known_error": "This sort of defect wasn't checked systematically, but donors' levels deeper than 0.1 eV were 0.4 eV from measured ones on average, and anion vacancies' 0.6 eV; formation energies were 0.5 eV off for Schottky and Frenkel pairs, nearly all in halides, and a like calculation of neutral oxygen vacancies was 0.8 eV off. All those tests but the oxygen vacancies' had VASP's energies for the supercells, and not our DFT code's. The cells weren't relaxed again in our DFT code, which would usually change the energies only slightly. A capture's relaxation and emission peak are more sensitive to that."}, "notes": ["N₂ is taken as no richer than at 1000 K and 1 bar, and all else is at 0 K.", "The remaining notes are on the crystal's structure and ground state.", "The gap in r²SCAN is typically 20 to 30% too narrow, by our tests."], "caution": "Some of these results are doubtful; see the notes after them.", "values": {"host_band_gap_eV": 4.75, "stable_charges": null, "transition_levels": [{"charges": "+3/+2", "above_valence_band_eV": 2.48, "below_conduction_band_eV": 2.28}, {"charges": "+2/+1", "above_valence_band_eV": 2.82, "below_conduction_band_eV": 1.94}, {"charges": "+1/0", "above_valence_band_eV": 3.09, "below_conduction_band_eV": 1.66}, {"charges": "0/-1", "above_valence_band_eV": 3.65, "below_conduction_band_eV": 1.1}], "formation_energy_with_fermi_level_at_valence_band_top_eV": {"+3": 0.52, "+2": 2.99, "+1": 5.81, "0": 8.9, "-1": 12.55}, "formation_energy_with_fermi_level_in_mid_gap_eV": null, "growth_for_these_energies": {"favours_the_defect": "most", "chemical_potentials_from_elements_at_0_K_eV": {"Si": 0.0, "N": -1.96}, "in_equilibrium_with": ["elemental Si"]}, "opposite_growth": {"chemical_potentials_from_elements_at_0_K_eV": {"Si": -1.24, "N": -1.03}, "in_equilibrium_with": ["N₂ gas at 1000 K and 1 bar"], "adds_to_formation_energy_eV": 2.18}, "unpaired_electrons": {"+3": 0, "+2": 1, "+1": 0, "0": 1, "-1": 0}, "capture_of_a_carrier": {"charge_before": -1, "captures": "hole", "zero_phonon_line_eV": 3.65, "relaxation_energy_eV": 0.71, "mean_phonon_energy_meV": 90, "huang_rhys_factor": 7.9, "classical_barrier_to_nonradiative_capture_eV": 3.05, "emission_peak_if_radiative_eV": 2.94, "emission_width_at_300_K_eV": 0.61}}, "structure": {"origin_choice": 2, "cell": {"a": 7.73}, "sites": [["Si", "8a", 0.125, 0.125, 0.125], ["Si", "16d", 0.5, 0.5, 0.5], ["N", "32e", 0.2574, 0.2574, 0.2574]], "relaxed_in": "r²SCAN", "starting_structure": "a calculated one from the Open Quantum Materials Database"}, "ground_state": {"method": "r²SCAN", "program": "our DFT code", "energy_above_hull_meV_per_atom": 161, "magnetic_order": "none"}, "notes_on_the_results": {"notes": ["Charges from +3 to −1 were calculated, in a supercell of 84 atoms whose images lie 9.5 Å apart. There, at one mean-value k-point, away from Γ, VASP relaxed 15 defect structures with PBEsol, and then, with r²SCAN, the best at each charge that the defect held. A relaxation stops, often at its first step in the second functional, once it is predicted to gain under 4 meV more in the first or 8 meV in the second, and that gain is counted. One that runs out of steps may have up to 50 meV left. The size correction (after Kumagai and Oba) uses a static permittivity of 12.0.", "Aligned by the mean electrostatic potential, HSE06's valence-band top lies 0.69 eV below r²SCAN's, and its conduction-band bottom 0.05 eV above r²SCAN's, whose gap is 4.02 eV with the supercell's settings. Unless it is said below, a deep level stays put while those edges move, so its depth changes by that edge's shift.", "The formation energies and levels are from single points in our DFT code with r²SCAN, at the same k-point, on the structures that VASP relaxed: the perfect cell's and the defect's at charges of +3, +2, +1, 0 and −1. The elements' energies are our DFT code's too, as the chemical potentials are. The structures, the spins, the orbitals that decide which states count and the relaxation that follows a capture are VASP's. So are r²SCAN's own gap and band edges above.", "At a charge of −1, it has 4 Si at 2.03 to 2.09 Å, where N had 4 Si at 1.77 to 1.88 Å. At a charge of 0, with one unpaired electron and 33% of the atoms' spin on one Si, it has 4 Si at 2.04 to 2.14 Å, where N had 4 Si at 1.77 to 1.88 Å. At a charge of +1, it has 1 N at 2.05 Å and 4 Si at 2.07 to 2.42 Å, where N had 4 Si at 1.77 to 1.88 Å, and lies 0.5 Å off the site. At a charge of +2, with one unpaired electron and 83% of the atoms' spin on three Si and four N, it has 2 N at 1.98 Å and 3 Si at 2.13 Å, where N had 4 Si at 1.77 to 1.88 Å (of which 1 Si is now 2.79 Å away), and lies 0.9 Å off the site. At a charge of +3, it has 2 N at 1.88 Å and 3 Si at 2.08 to 2.22 Å, where N had 4 Si at 1.77 to 1.88 Å (of which 1 Si is now 2.91 Å away), and lies 0.9 Å off the site.", "At a charge of −1 the defect can capture a hole from the valence-band top, which frees 3.65 eV. The atoms then move, by 0.9 amu^½ Å in mass-weighted distance, and give 0.71 eV to phonons, so the emission peaks at 2.94 eV. Of that relaxation, 0.26 eV is the correction for the cell's size, mostly for the ions' polarisation beyond it. The motion and its forces are only those within the cell. By the forces that set off that motion, the phonons' mean energy is 90 meV, and so the Huang–Rhys factor is 7.9. That makes the band 0.60 eV wide at half its height in the cold, and 0.61 eV at 300 K. The two states' parabolas cross 3.1 eV up, which is the classical barrier to capture without light. Any error in HSE06's gap passes into these energies. Stiff modes rule the phonons' mean energy, so the Huang–Rhys factor is a lower bound. In our tests in GaN, this method's emission peaks were 0.15 to 0.9 eV too low.", "A separate search, for the crystal's doping limits, found this defect lower, with a formation energy at the valence-band top of −2.08 eV at a charge of +7, −1.67 eV at +6, −2.02 eV at +5 and −0.27 eV at +4 (for a charged state, that is VASP's energy plus the two codes' difference in this study). So which charges are stable isn't settled, nor is any level or energy that this undercuts.", "These numbers aren't settled, and are only for information. The charges that came out stable are +3, +2, +1, 0 and −1. In mid-gap the formation energy came out at 7.65 eV.", "The size correction reaches 1.9 eV, so the energy at a charge of +3 is less sure. No charge more positive than +3 was calculated, though it may reach one, so a level may be missing, and the formation energy too high. Only the nearest neighbours are listed, so longer bonds may be left out. HSE06 often makes so wide a gap too narrow, by a few tenths of an eV or, in the widest, by over 2 eV, so levels may lie further from one edge or both than is given, and one just inside the true gap may be missed. The edges' error also passes into the formation energies of charged states, and of those with a shallow or localised carrier.", "The remaining notes are on the crystal's structure and ground state.", "The crystal lies 161 meV per atom above another structure of this formula, a measured one (COD 2102550) in space group P6_3/m."]}, "run_times": {"this_property": ["Our DFT code, r²SCAN single point (14 atoms, 5×5×5 k-mesh): 6 s on 4 vCPUs (AMD EPYC).", "Our DFT code, HSE06 single point with band energies (14 atoms, 4×4×4 k-mesh, bands at 1 k-point): 15 s on 16 vCPUs (AMD EPYC).", "Our DFT code, r²SCAN single point with band energies (14 atoms, 6×6×6 k-mesh, bands at 4 k-points): 5 s on 4 vCPUs (AMD EPYC).", "Our DFT code, r²SCAN DFPT Γ-point phonons, permittivity and Born charges with their ground state (14 atoms, 5×5×5 k-mesh, further k-points of its own for the field's response): 12 s on 16 vCPUs (AMD EPYC).", "pydefect, finite-size charge corrections, 17 runs: 2 to 3 s each on 4 vCPUs, summing to 38 s.", "Our DFT code, r²SCAN single point, 6 runs (84 atoms, 1 k-point): from 14 s to 29 s (spin-polarised) on 4 vCPUs (Intel Xeon), summing to 1.9 min.", "Its runs, timed or not, include those on the perfect crystal, and any on an element, but not those behind its hull of competing phases."]}}